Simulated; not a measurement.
{"formula": "Ba2Mg(BO3)2", "space_group": "R-3m", "property": "elastic stiffness", "method": {"name": "r²SCAN, from the stresses under strains of about 1% with the atoms relaxed, at 0 K", "program": "dft", "known_error": "In our tests of r²SCAN on semiconductors and insulators without moments, the bulk modulus was typically 6% from the measured one (167 crystals), and the shear modulus 4%, mostly too high (57)."}, "notes": ["The constants are the independent ones, in Voigt's notation, with x along a and y in the plane of a and b.", "The first three moduli are a polycrystal's, as Hill's means of Reuss's and Voigt's bounds, and they give the sound speeds and the Debye temperature. The hydrostatic bulk modulus is a single crystal's, in the limit of zero pressure. The minimum conductivity is Cahill's estimate of what vibrations alone would carry in the same solid fully disordered, at high temperature, and isn't the crystal's.", "An elastically stable crystal can still have unstable vibrations.", "The remaining notes are on the crystal's structure and ground state.", "The gap in r²SCAN is typically 20 to 30% too narrow, by our tests."], "caution": "Some of these results are doubtful; see the notes after them.", "structure": {"cell": {"a": 5.352, "c": 16.565}, "sites": [["Ba", "6c", 0, 0, 0.2238], ["Mg", "3a", 0, 0, 0], ["B", "6c", 0, 0, 0.4101], ["O", "18h", 0.1495, 0.8505, 0.5908]], "relaxed_in": "r²SCAN", "starting_structure": "a calculated one from the Open Quantum Materials Database"}, "values": {"bulk_modulus_GPa": 98.4, "shear_modulus_GPa": 26.9, "young_modulus_GPa": 73.9, "poisson_ratio": 0.37, "elastically_stable": true, "elastic_constants_GPa": {"C11": 229, "C12": 111, "C13": 45.9, "C33": 111, "C44": 13.7, "C14": 20.9}, "density_g_per_cm3": 5.05, "hydrostatic_bulk_modulus_GPa": 88.4, "bulk_modulus_bounds_GPa": [88.4, 108], "shear_modulus_bounds_GPa": [12.2, 41.6], "universal_anisotropy_index": 12, "bulk_over_shear_modulus": 3.66, "young_moduli_along_x_y_z_GPa": [91.1, 91.1, 98.2], "linear_compressibilities_along_x_y_z_per_TPa": [1.94, 1.94, 7.43], "longitudinal_sound_speed_km_per_s": 5.15, "transverse_sound_speed_km_per_s": 2.31, "mean_sound_speed_km_per_s": 2.6, "debye_temperature_K": 334, "minimum_lattice_thermal_conductivity_W_per_m_K": 1.0}, "ground_state": {"method": "r²SCAN", "program": "dft", "energy_above_hull_meV_per_atom": 0, "magnetic_order": "none"}, "notes_on_the_results": {"notes": ["The crystal is so anisotropic that its polycrystal's shear modulus, and what follows from that, is only a rough guide.", "The remaining notes are on the crystal's structure and ground state.", "The crystal's relaxation began in space group C2/m with 11 atoms in the primitive cell, and ended within 0.03 Å of the higher symmetry of space group R-3m."]}, "run_times": {"this_property": ["r²SCAN relaxation in a fixed cell for the elastic constants, 9 runs (11 atoms, 144 k-points): from 8 s (5 steps) to 18 s (6 steps) on 16 vCPUs (AMD EPYC), summing to 1.8 min."]}}